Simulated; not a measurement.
{"formula": "CrTiVSe4", "space_group": "Cm", "property": "effective masses", "method": {"name": "r²SCAN without spin–orbit coupling or phonons, as the bare bands' conductivity masses, averaged over each edge's carriers at 300 K", "program": "The DFT code and BoltzTraP2 26.3.1", "known_error": "We have no test on magnets or on bands as narrow as its holes', whose masses depend strongly on the functional, and whose real carriers often hop as small polarons."}, "notes": ["A carrier's mass is the harmonic mean over directions.", "The distance to the next band is the least at one k-point, among the states within 0.1 eV of the edge.", "The moments are held in their order, which a real crystal may have lost at 300 K. Another order, even of nearly the same energy, can halve or double a heavy mass.", "The remaining notes are on the crystal's structure and ground state.", "r²SCAN can choose the wrong magnetic order, or give one to a crystal that really has none."], "caution": "Some of these results are doubtful; see the notes after them.", "values": {"electron_mass_mₑ": 1.7, "electron_masses_by_direction_mₑ": {"along b": 0.82, "at 31° from [101]": 2.3, "at 12° from [10−1]": 15}, "electron_density_of_states_mass_mₑ": 3.5, "effective_density_of_conduction_states_at_300_K_per_cm3": 1.6e+20, "distance_to_the_next_conduction_band_of_its_spin_eV": 0.11, "hole_mass_mₑ": 3.7, "hole_masses_by_direction_mₑ": {"along b": 2.6, "at 10° from c": 3.3, "at 10° from the normal to the bc plane": 8.3}, "hole_density_of_states_mass_mₑ": 8.3, "effective_density_of_valence_states_at_300_K_per_cm3": 6e+20, "distance_to_the_next_valence_band_of_its_spin_eV": 0.3}, "structure": {"cell": {"a": 13.449, "b": 3.649, "c": 6.382, "beta": 117.01}, "sites": [["Cr", "2a", 0, 0, 0], ["Ti", "2a", 0.4848, 0, 0.4303], ["V", "2a", 0.742, 0, 0.7253], ["Se", "2a", 0.1095, 0, 0.7518], ["Se", "2a", 0.3799, 0, 0.7032], ["Se", "2a", 0.6237, 0, 0.2631], ["Se", "2a", 0.861, 0, 0.1708]], "relaxed_in": "r²SCAN", "starting_structure": "a calculated one, made by putting other elements into a structure from the Materials Project or the Crystallography Open Database and relaxing it with the learned potential PET-OMat"}, "ground_state": {"method": "r²SCAN", "program": "dft", "energy_above_hull_meV_per_atom": 26, "magnetic_order": "antiferromagnetic"}, "notes_on_the_results": {"notes": ["The gap of these bands, 0.27 eV, is well under HSE06's, 1.18, but HSE06 can overstate the gaps of such compounds, so either may be the nearer.", "The real crystal may be a metal, without these band edges.", "The magnetic cell is twice as large as the crystal's primitive cell. That folds the bands, so the next band can be the same one, brought from another wavevector.", "The remaining notes are on the crystal's structure and ground state.", "Against the structure on which the magnetic orders were first compared, the lowest one's relaxation shifts atoms by up to 0.10 Å.", "Calculated moments can open a gap as narrow as this crystal's in one that is really a metal, as r²SCAN's do in TaSe₂, though a real gap may also be wider."]}, "run_times": {"this_property": ["r²SCAN single point with band energies, 6 runs (14 atoms, 160 k-points, spin-polarised): from 20 s (bands at 2 k-points) to 2.0 min (bands at 320 k-points) on 16 vCPUs (AMD EPYC), summing to 7.6 min.", "BoltzTraP2, band interpolation and Boltzmann transport (14 atoms, 12 bands, 580 irreducible k-points): 11 s on 4 vCPUs (AMD EPYC).", "Together these used 2.0 vCPU-hours."]}}